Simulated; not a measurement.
{"formula": "Ni5RhCu2", "space_group": "Immm", "property": "electric field gradients and quadrupole couplings", "method": {"name": "r²SCAN", "program": "our DFT code", "known_error": "In our tests on 74 crystals, none a known magnet or with a U, 83 quadrupole couplings lay typically 10% from the measured ones, but small ones can be far off, and in four salts with nearly degenerate d orbitals Fe's Mössbauer splittings were mostly 1.6 to 3 times too large."}, "notes": ["The gradients are for atoms at rest. Vzz is the tensor's principal value of largest size. A coupling is the size of eQVzz/h, for the isotope's tabulated quadrupole moment Q (Stone, IAEA, INDC(NDS)-0833, 2021). A site's number counts its element's sites in the structure's order.", "The gradients are those of the magnetic state, whose order, uneven filling of the orbitals or slight distortion can give a site a gradient or an asymmetry that the structure's symmetry forbids. Where it makes a site's atoms differ, the largest is given. An NQR line leaves out the hyperfine field of that order, which would split it.", "The remaining notes are on the crystal's structure and ground state.", "r²SCAN can give a metal moments that are too large, or that the real one lacks, and can choose the wrong order."], "caution": "Some of these results are doubtful; see the notes after them.", "values": {"sites": {"Ni1": {"Vzz_1e21_V_per_m2": -1.59, "asymmetry": 0.38, "isotope": "61Ni", "quadrupole_coupling_size_MHz": 6.23, "highest_NQR_line_MHz": 3.19}, "Ni2": {"Vzz_1e21_V_per_m2": -2.0, "asymmetry": 0.37, "isotope": "61Ni", "quadrupole_coupling_size_MHz": 7.84, "highest_NQR_line_MHz": 4.01}, "Rh": {"Vzz_1e21_V_per_m2": -1.53, "asymmetry": 0.86}, "Cu1": {"Vzz_1e21_V_per_m2": -0.5, "asymmetry": 0.36, "Vzz_axis": "along b (towards a neighbouring Rh)", "isotope": "63Cu", "quadrupole_coupling_size_MHz": 2.67, "highest_NQR_line_MHz": 1.36}, "Cu2": {"Vzz_1e21_V_per_m2": -0.96, "asymmetry": 0.09, "Vzz_axis": "along b (towards a neighbouring Ni)", "isotope": "63Cu", "quadrupole_coupling_size_MHz": 5.1, "highest_NQR_line_MHz": 2.55}}}, "structure": {"cell": {"a": 5.015, "b": 5.044, "c": 7.109}, "sites": [["Ni", "2a", 0, 0, 0], ["Ni", "8k", 0.25, 0.25, 0.25], ["Rh", "2b", 0, 0.5, 0.5], ["Cu", "2c", 0.5, 0.5, 0], ["Cu", "2d", 0.5, 0, 0.5]], "relaxed_in": "r²SCAN", "starting_structure": "a calculated one from the Alexandria database"}, "ground_state": {"method": "r²SCAN", "program": "our DFT code", "energy_above_hull_meV_per_atom": 49, "magnetic_order": "ferromagnetic"}, "notes_on_the_results": {"notes": ["By Löwdin's projections, Cu1's d orbitals hold 9.73 electrons, and dxy + dx²−y² − (dxz + dyz)/2 − dz² is +0.04, with z along the axis of Vzz; Cu2's d orbitals hold 9.77 electrons, and dxy + dx²−y² − (dxz + dyz)/2 − dz² is −0.01, with z along the axis of Vzz. These counts move charge from anions to cations, so they compare only between sites with like neighbours, and to about 0.03 electron. A positive imbalance makes Vzz more positive, but uneven p orbitals, which aren't counted, often outweigh it.", "The gradient at Ni1 and Ni2 is less sure than the known error says. In our repeats of gradients over 0.3 × 10²¹ V/m² that passed our other checks, our DFT code's and VASP's sizes differed by over a quarter at 17 of 48 sites of Ni and 12 of 44 of Ir, against 4% of all others.", "At Ni1, Ni2 and Rh, a coarser mesh of k-points may change the gradient by up to a quarter, or by 0.04 × 10²¹ V/m² where it is small.", "Where the asymmetry is near 1, Vzz's sign and axis say little."]}, "run_times": {"this_property": ["Our DFT code, r²SCAN single point with electric field gradients, 2 runs (8 atoms, spin-polarised): 73 s (1,944 k-points) and 2.1 min (16×16×16 k-mesh) on 16 vCPUs (AMD EPYC).", "Our DFT code, r²SCAN single point (8 atoms, 10×10×10 k-mesh, spin-polarised): 47 s on 16 vCPUs (AMD EPYC).", "Together these used 66 vCPU-minutes."]}}